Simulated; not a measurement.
{"material": "amorphous Si₇₄H₂₀N₆ at 2.265 g/cm³", "family": "covalent amorphous films", "design": {"base": "Si", "second": "H", "second_percent": 20, "third": "N", "third_percent": 6, "fourth": null, "fourth_percent": 0, "packing": 99}, "nominal_atomic_percent": {"H": 20.0, "N": 6.0, "Si": 74.0}, "method": "One cell of this glass, which learned potentials quenched from the melt and DFT then relaxed. One cell's values scatter about the glass's. Springs hindered gas molecules from forming while it was hot, and where there is Si they also hinder any O from bonding to C or H. The density is an input. So fast a quench leaves far more dangling bonds than a real film has, and the composition may really crystallise or unmix. VASP then calculated the cells in r²SCAN+rVV10 at one k-point, without spin. A cell counts as relaxed if no force is over 0.15 eV/Å. A learned potential proposes how the ions follow a strain or a field, and directions in which it slides are pinned. That can leave one cell's modulus a fifth too high. The moduli are Voigt's averages, an upper bound. Neighbours are counted within 0.4 Å of the sum of their covalent radii but not across four-membered rings, and their means are over the atoms other than hydrogen. The mean bond length averages each kind of bond's median, and leaves out bonds to hydrogen. The formation energy is from the elements' crystals and molecules, whose runs had their own cutoff and k-meshes, with no correction. The electrons' responses are plain r²SCAN's. The spectrum is of independent electrons on a finer mesh, with the empty bands raised by HSE06's shift. The index is at 633 nm, from ε∞ in a finite field, with that spectrum's dispersion. A defect's absorption can pull a cell's index below √ε∞.", "check_against_measurements": {"summary": "Against measurements on deposited films, at their measured densities, this method's mean error, and its root-mean-square error in a change, were: Young's modulus 15% high and 31% (9 cases, and 4 with no value); index 31% high and 76% (10 cases, and 7 with no value); dielectric constant κ 4% low and 23% (13 cases, and 1 with no value). Over amorphous materials of all sorts, they were 1% high and 2% for 50 bond lengths, and 1% high and 13% for 53 coordination numbers. The index did no better than predicting no change. No formation energy or thermal conductivity was compared.", "properties": {"Young's modulus": {"bar": "missed, with an error in a change of 31%, against a bar of 22% and 143% for predicting no change", "least_change_taken_as_resolved": "37%"}, "dielectric constant κ": {"bar": "missed, with an error in a change of 23%, against a bar of 15% and 40% for predicting no change", "least_change_taken_as_resolved": "27%"}, "mean bond length": {"bar": "missed, with an error in a change of 2.7% among films, against a bar of 2% and 22% for predicting no change", "least_change_taken_as_resolved": "4%"}, "mean coordination number": {"bar": "missed, with an error in a change of 13% (15% among films), against a bar of 10% and 69% for predicting no change", "least_change_taken_as_resolved": "17%"}}, "failed": {"refractive index": "an error in a change of 76%, against a bar of 3.5% and 18% for predicting no change"}}, "atoms_in_the_cell": {"H": 23, "N": 7, "Si": 85}, "density_g_per_cm3": 2.265, "youngs_modulus_gpa": 96.946, "mean_coordination": 3.902, "mean_bond_length_angstrom": 2.276, "formation_energy_ev_per_atom": 0.138, "pressure_gpa": 2.59, "bulk_modulus_gpa": 70.886, "shear_modulus_gpa": 38.106, "failures": [], "structure_from_the_learned_potential": {"cubic_cell_side_angstrom": 12.252, "positions_angstrom": {"H": [[2.96, 2.142, 9.382], [7.706, 8.524, 8.088], [9.703, 5.833, 7.212], [1.17, 7.15, 6.164], [7.714, 7.901, 5.751], [10.874, 6.33, 8.937], [3.157, 6.841, 4.984], [2.011, 7.956, 8.08], [9.352, 8.152, 9.412], [2.679, 9.867, 9.266], [11.579, 8.129, 7.376], [4.076, 9.82, 7.154], [6.315, 9.219, 4.925], [6.827, 5.021, 4.364], [5.167, 7.402, 7.409], [4.569, 8.75, 9.151], [5.166, 11.104, 8.17], [12.21, 0.463, 1.348], [5.278, 6.74, 0.889], [8.925, 4.143, 5.984], [10.278, 10.601, 9.28], [12.114, 6.205, 7.1], [2.235, 5.749, 7.185]], "N": [[3.492, 9.952, 6.335], [10.665, 2.593, 4.972], [5.447, 9.146, 4.399], [5.251, 11.785, 5.203], [3.054, 10.575, 3.729], [9.545, 0.734, 8.712], [7.052, 2.458, 9.794]], "Si": [[11.778, 11.733, 4.308], [0.788, 2.784, 2.921], [3.116, 11.319, 2.153], [10.804, 8.362, 4.219], [6.414, 6.714, 10.538], [7.721, 11.506, 10.768], [3.219, 5.08, 1.818], [2.464, 5.201, 10.258], [2.218, 0.637, 6.781], [9.336, 1.287, 2.057], [4.884, 12.087, 9.264], [5.988, 1.275, 2.156], [7.464, 7.86, 2.198], [8.335, 8.796, 6.774], [1.571, 7.102, 11.3], [10.834, 11.209, 6.432], [1.401, 10.238, 4.255], [7.655, 5.937, 8.636], [4.796, 4.985, 10.45], [2.113, 10.393, 0.253], [7.118, 2.247, 4.983], [8.079, 12.066, 8.526], [4.768, 4.302, 8.139], [8.165, 11.631, 2.977], [7.223, 10.085, 1.542], [8.214, 3.684, 9.323], [5.595, 2.553, 6.758], [1.512, 9.282, 8.544], [11.042, 5.214, 6.954], [10.337, 10.375, 0.946], [9.622, 2.308, 8.046], [9.839, 6.052, 11.772], [9.807, 3.861, 11.061], [11.211, 4.261, 4.803], [8.4, 11.103, 6.428], [1.323, 2.856, 6.795], [4.868, 4.077, 0.36], [2.473, 4.527, 7.993], [9.666, 4.75, 3.111], [6.94, 12.173, 4.909], [10.178, 10.412, 3.279], [10.643, 8.866, 6.487], [4.336, 10.348, 4.882], [0.101, 8.618, 10.284], [10.465, 7.34, 9.943], [5.497, 7.671, 3.479], [3.816, 4.257, 3.945], [5.293, 11.394, 1.206], [1.692, 6.586, 4.906], [6.433, 1.41, 8.551], [8.506, 2.771, 0.352], [11.072, 5.86, 1.456], [0.749, 8.11, 3.433], [4.081, 7.263, 1.632], [11.695, 3.295, 8.1], [0.476, 7.472, 1.182], [7.106, 1.531, 11.261], [7.684, 6.55, 0.267], [2.789, 0.687, 9.052], [2.721, 1.698, 12.208], [4.233, 2.019, 3.532], [7.014, 4.454, 1.135], [0.001, 9.486, 0.165], [5.043, 1.79, 0.09], [0.906, 4.514, 1.383], [7.769, 3.079, 2.845], [10.875, 11.885, 8.768], [11.864, 0.627, 10.662], [1.788, 12.207, 11.03], [2.463, 1.317, 2.23], [1.481, 3.595, 11.586], [1.486, 4.152, 4.779], [8.536, 9.666, 11.918], [5.812, 6.087, 7.114], [5.523, 10.893, 11.129], [9.392, 6.984, 3.111], [5.111, 8.669, 10.535], [9.173, 2.662, 5.859], [11.141, 1.646, 3.61], [3.318, 8.452, 12.003], [5.554, 5.688, 4.785], [11.862, 2.953, 10.385], [1.844, 10.493, 6.534], [4.271, 0.963, 5.619], [10.936, 0.288, 0.55]]}}, "structure_relaxed_by_dft": {"cubic_cell_side_angstrom": 12.252, "positions_angstrom": {"H": [[2.868, 2.19, 9.422], [7.613, 8.541, 8.127], [9.807, 5.937, 7.19], [1.451, 7.173, 6.172], [7.698, 7.925, 5.771], [11.039, 6.283, 8.971], [3.241, 6.839, 4.683], [2.142, 7.932, 8.181], [9.404, 8.087, 9.385], [2.715, 9.937, 9.324], [11.6, 8.159, 7.403], [4.08, 9.6, 7.131], [6.343, 9.205, 4.912], [6.839, 4.982, 4.351], [5.175, 7.38, 7.39], [4.606, 8.744, 9.142], [5.05, 11.125, 8.174], [12.111, 0.756, 1.278], [5.341, 6.781, 0.789], [8.906, 4.251, 5.996], [10.254, 10.611, 9.249], [0.023, 6.244, 7.05], [2.216, 5.718, 7.165]], "N": [[3.507, 9.867, 6.335], [10.633, 2.667, 4.985], [5.471, 9.116, 4.385], [5.244, 11.751, 5.221], [3.034, 10.558, 3.767], [9.503, 0.783, 8.741], [6.977, 2.502, 9.809]], "Si": [[11.79, 11.768, 4.347], [0.741, 2.792, 2.923], [3.099, 11.301, 2.188], [10.769, 8.364, 4.262], [6.473, 6.729, 10.506], [7.707, 11.516, 10.785], [3.257, 5.092, 1.777], [2.448, 5.23, 10.256], [2.207, 0.6, 6.824], [9.271, 1.252, 2.153], [4.834, 12.111, 9.283], [5.764, 1.195, 2.081], [7.507, 7.804, 2.222], [8.317, 8.773, 6.838], [1.556, 7.113, 11.349], [10.804, 11.218, 6.442], [1.385, 10.234, 4.322], [7.724, 5.942, 8.589], [4.8, 5.043, 10.402], [2.131, 10.397, 0.267], [7.157, 2.196, 5.023], [8.031, 12.101, 8.552], [4.733, 4.297, 8.115], [8.183, 11.537, 3.042], [7.264, 10.025, 1.584], [8.164, 3.719, 9.336], [5.548, 2.53, 6.734], [1.595, 9.258, 8.605], [11.149, 5.303, 6.911], [10.334, 10.436, 0.957], [9.571, 2.367, 8.074], [9.925, 6.039, 11.77], [9.795, 3.856, 11.038], [11.207, 4.325, 4.761], [8.378, 11.086, 6.482], [1.311, 2.836, 6.788], [4.903, 4.133, 0.298], [2.447, 4.513, 8.001], [9.762, 4.679, 2.927], [6.941, 12.126, 4.942], [10.214, 10.416, 3.288], [10.628, 8.873, 6.536], [4.345, 10.302, 4.893], [0.113, 8.64, 10.285], [10.538, 7.31, 9.928], [5.511, 7.627, 3.485], [3.846, 4.248, 3.912], [5.292, 11.27, 1.249], [1.775, 6.589, 4.851], [6.382, 1.424, 8.557], [8.509, 2.744, 0.34], [11.194, 5.833, 1.431], [0.713, 8.133, 3.468], [4.161, 7.265, 1.587], [11.665, 3.323, 8.051], [0.422, 7.579, 1.197], [7.069, 1.525, 11.255], [7.768, 6.547, 0.255], [2.739, 0.726, 9.103], [2.663, 1.693, 12.217], [4.155, 1.986, 3.558], [7.063, 4.444, 1.152], [12.246, 9.565, 0.137], [4.97, 1.87, 0.024], [0.946, 4.487, 1.357], [7.42, 2.772, 2.73], [10.827, 11.912, 8.749], [11.815, 0.636, 10.633], [1.735, 12.195, 11.045], [2.406, 1.301, 2.244], [1.463, 3.584, 11.548], [1.528, 4.137, 4.781], [8.56, 9.665, 11.911], [5.831, 6.062, 7.129], [5.513, 10.912, 11.141], [9.362, 6.881, 3.253], [5.143, 8.678, 10.53], [9.158, 2.767, 5.903], [11.089, 1.672, 3.646], [3.33, 8.458, 11.987], [5.583, 5.657, 4.803], [11.848, 2.966, 10.34], [1.879, 10.443, 6.589], [4.233, 0.921, 5.632], [10.845, 0.375, 0.528]]}}, "run_times": ["melt and quenches on learned NEPs in LAMMPS, and an anneal on PET-MAD-S 1.6, 6 runs (115 to 116 atoms): 2,722 to 6,057 s each on 4 vCPUs (AMD EPYC, Intel Xeon).", "r²SCAN+rVV10 relaxation in VASP, 6 runs (115 to 116 atoms): 495 to 3,394 s each on 16 vCPUs (AMD EPYC, Intel Xeon).", "r²SCAN response to a field in VASP, with no result, 2 runs: 101 to 151 s each on 16 vCPUs (AMD EPYC).", "r²SCAN+rVV10 elastic constants in VASP, 6 runs (115 to 116 atoms): 875 to 2,299 s each on 16 vCPUs (AMD EPYC, Intel Xeon).", "HSE06 levels in VASP, 4 runs (115 to 116 atoms): 118 to 176 s each on 16 vCPUs (AMD EPYC).", "r²SCAN optical spectrum in VASP, 4 runs (115 to 116 atoms): 476 to 959 s each on 16 vCPUs (AMD EPYC).", "r²SCAN response to a field in VASP, 2 runs (115 to 116 atoms): 1,580 to 2,349 s each on 16 vCPUs (Intel Xeon).", "r²SCAN+rVV10 force constants in VASP, 2 runs (115 to 116 atoms): 585 to 823 s each on 16 vCPUs (Intel Xeon)."]}